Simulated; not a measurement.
{"material": "amorphous Si₅₂B₄₈ oxynitride with 6% N", "family": "silicate glasses and oxynitrides", "design": {"base": "Si", "second": "B", "second_percent": 48, "third": null, "third_percent": 0, "fourth": null, "fourth_percent": 0, "nitrogen": 6}, "nominal_atomic_percent": {"B": 17.72, "N": 3.78, "O": 59.3, "Si": 19.2}, "method": "One cell of this glass, which learned potentials quenched from the melt and DFT then relaxed. One cell's values scatter about the glass's. Springs kept the hot anions from pairing. So fast a quench leaves more disorder than a real glass has, and the composition may really crystallise or unmix. VASP then calculated the cells in r²SCAN+rVV10 at one k-point, without spin. A cell counts as relaxed if no force is over 0.15 eV/Å. A learned potential proposes how the ions follow a strain or a field, and directions in which it slides are pinned. That can leave one cell's modulus a fifth too high. The moduli are Voigt's averages, an upper bound. Neighbours are counted within 1.32 times the cation's usual distance to its three nearest anions, and their means are over the cations. The mean bond length averages each kind of bond's median. The formation energy is from the elements' crystals and molecules, whose runs had their own cutoff and k-meshes, with no correction. The electrons' responses are plain r²SCAN's. The spectrum is of independent electrons on a finer mesh, with the empty bands raised by HSE06's shift. Tauc's line is fitted where α is 30,000 to 200,000 per cm, and no gap is given where it ends well below the cells' lowest transitions. The index is at 633 nm, from ε∞ in a finite field, with that spectrum's dispersion.", "check_against_measurements": {"summary": "Against measurements on dense films and bulk glasses of oxides and oxynitrides, this method's mean error, and its root-mean-square error in a change, were: density 1% low and 5% (45 cases); Young's modulus 18% low and 21% (29 cases); index 1% high and 3% (34 cases); dielectric constant κ 3% low and 37% (76 cases); Tauc gap 13% low and 23% (31 cases, and 1 with no value). Over amorphous materials of all sorts, they were 1% high and 2% for 50 bond lengths, and 1% high and 13% for 53 coordination numbers. No formation energy or thermal conductivity was compared.", "properties": {"density": {"bar": "met", "least_change_taken_as_resolved": "12%"}, "Young's modulus": {"bar": "missed, with an error in a change of 21% (23% among films), against a bar of 11% and 64% for predicting no change", "least_change_taken_as_resolved": "26%"}, "refractive index": {"bar": "missed, with an error in a change of 4.1% among films, against a bar of 3.5% and 19% for predicting no change", "least_change_taken_as_resolved": "7%"}, "dielectric constant κ": {"bar": "missed, with an error in a change of 37% (45% among films), against a bar of 15% and 90% for predicting no change", "least_change_taken_as_resolved": "57%"}, "Tauc gap": {"bar": "missed, with an error in a change of 23%, against a bar of 9% and 39% for predicting no change", "least_change_taken_as_resolved": "26%"}, "mean bond length": {"bar": "missed, with an error in a change of 2.7% among films, against a bar of 2% and 22% for predicting no change", "least_change_taken_as_resolved": "4%"}, "mean coordination number": {"bar": "missed, with an error in a change of 13% (15% among films), against a bar of 10% and 69% for predicting no change", "least_change_taken_as_resolved": "17%"}}}, "caution": "Some of these results are doubtful; see the notes after them.", "atoms_in_the_cell": {"B": 18, "N": 4, "O": 59, "Si": 19}, "density_g_per_cm3": 2.135, "youngs_modulus_gpa": 44.337, "mean_coordination": 3.486, "mean_bond_length_angstrom": 1.522, "formation_energy_ev_per_atom": -2.629, "static_dielectric_constant": 3.745, "refractive_index": 1.5, "tauc_gap_ev": 6.994, "bulk_modulus_gpa": 27.186, "shear_modulus_gpa": 18.05, "electronic_dielectric_constant": 2.223, "hse06_gap_between_levels_at_gamma_ev": 6.338, "failures": [], "structure_from_the_learned_potential": {"cubic_cell_side_angstrom": 11.042, "positions_angstrom": {"B": [[5.277, 1.346, 9.487], [1.324, 7.157, 6.706], [6.381, 2.78, 5.305], [9.652, 7.333, 3.536], [4.036, 10.297, 9.812], [7.272, 6.872, 10.672], [2.242, 10.003, 0.278], [4.614, 5.605, 4.398], [4.728, 3.192, 3.497], [2.986, 2.218, 6.944], [9.265, 1.286, 10.89], [2.782, 2.886, 2.067], [10.969, 9.453, 10.606], [9.368, 10.533, 5.938], [7.935, 4.326, 6.382], [3.567, 10.874, 6.145], [3.104, 2.368, 9.412], [4.872, 6.928, 0.11]], "N": [[10.705, 8.33, 3.168], [9.476, 7.52, 4.966], [4.595, 4.578, 3.669], [9.128, 5.157, 6.285]], "O": [[4.038, 5.849, 0.113], [4.178, 11.018, 4.942], [10.106, 5.039, 0.766], [5.598, 2.463, 4.26], [3.946, 2.471, 2.633], [6.207, 2.065, 6.471], [5.082, 11.04, 9.316], [0.573, 6.029, 6.858], [4.086, 8.954, 3.273], [0.565, 4.484, 4.71], [8.911, 0.528, 9.801], [1.993, 2.108, 10.133], [3.292, 9.618, 6.598], [10.385, 6.305, 9.514], [2.256, 9.194, 1.372], [10.496, 8.906, 9.451], [9.178, 7.645, 7.586], [4.641, 8.033, 0.897], [1.759, 1.978, 2.025], [8.614, 1.985, 7.649], [8.753, 10.152, 2.673], [7.945, 1.555, 3.345], [7.623, 6.004, 0.627], [10.554, 1.754, 11.014], [1.125, 10.121, 10.552], [9.028, 6.41, 2.78], [4.926, 7.746, 7.465], [6.27, 10.581, 3.39], [8.366, 1.628, 0.804], [7.323, 4.117, 7.609], [2.612, 2.899, 5.813], [8.175, 7.642, 10.005], [3.024, 2.883, 8.132], [8.171, 3.959, 2.15], [7.074, 6.816, 6.193], [0.113, 3.303, 6.68], [9.414, 10.636, 7.3], [0.205, 10.987, 2.565], [7.365, 3.765, 5.26], [1.096, 8.038, 5.674], [6.443, 1.93, 9.101], [10.228, 9.357, 0.698], [5.963, 6.97, 10.34], [4.303, 2.145, 10.0], [0.745, 1.729, 4.459], [4.623, 6.644, 5.165], [0.175, 3.894, 9.685], [1.426, 5.858, 0.032], [10.251, 2.446, 2.543], [5.816, 8.941, 5.271], [8.243, 10.822, 5.223], [11.028, 1.396, 8.522], [3.236, 0.876, 6.962], [2.759, 6.784, 2.191], [10.514, 10.088, 5.323], [3.602, 9.149, 9.199], [2.579, 4.139, 1.576], [3.394, 10.662, 10.95], [2.305, 7.422, 7.619]], "Si": [[1.061, 3.03, 5.349], [10.791, 4.822, 6.151], [3.438, 8.255, 1.975], [8.698, 6.814, 6.283], [5.058, 9.877, 4.183], [5.662, 7.557, 6.055], [7.802, 11.017, 3.651], [3.514, 8.501, 7.731], [7.098, 2.504, 7.768], [8.682, 2.426, 2.203], [10.276, 9.719, 2.275], [9.518, 0.833, 8.314], [2.695, 5.633, 1.022], [8.752, 5.361, 1.576], [9.542, 7.626, 9.161], [0.434, 2.304, 9.796], [10.835, 8.569, 4.883], [0.024, 5.267, 10.528], [0.475, 1.509, 2.864]]}}, "structure_relaxed_by_dft": {"cubic_cell_side_angstrom": 11.036, "positions_angstrom": {"B": [[5.295, 1.366, 9.527], [1.319, 7.17, 6.725], [6.377, 2.77, 5.307], [9.658, 7.329, 3.537], [4.064, 10.297, 9.844], [7.253, 6.882, 10.668], [2.224, 10.014, 0.273], [4.707, 5.551, 4.313], [4.77, 3.208, 3.426], [3.024, 2.258, 6.94], [9.267, 1.273, 10.898], [2.791, 2.869, 2.033], [10.949, 9.471, 10.595], [9.333, 10.522, 5.944], [7.946, 4.319, 6.373], [3.576, 10.881, 6.16], [3.125, 2.401, 9.42], [4.85, 6.922, 0.081]], "N": [[10.708, 8.337, 3.175], [9.473, 7.522, 4.969], [4.731, 4.615, 3.458], [9.138, 5.151, 6.281]], "O": [[4.002, 5.85, 0.065], [4.169, 10.985, 4.939], [10.056, 5.031, 0.749], [5.555, 2.481, 4.285], [3.96, 2.459, 2.601], [6.208, 2.062, 6.486], [5.118, 0.011, 9.368], [0.578, 6.031, 6.856], [4.051, 8.931, 3.263], [0.574, 4.489, 4.705], [8.913, 0.504, 9.813], [1.991, 2.142, 10.11], [3.305, 9.638, 6.652], [10.365, 6.307, 9.497], [2.234, 9.171, 1.347], [10.476, 8.914, 9.444], [9.177, 7.648, 7.577], [4.622, 8.016, 0.89], [1.752, 1.975, 2.009], [8.618, 1.99, 7.669], [8.751, 10.148, 2.678], [7.909, 1.545, 3.347], [7.588, 6.034, 0.654], [10.562, 1.734, 11.021], [1.107, 10.151, 10.541], [9.028, 6.412, 2.778], [4.895, 7.696, 7.451], [6.256, 10.528, 3.38], [8.367, 1.626, 0.815], [7.324, 4.128, 7.604], [2.636, 2.946, 5.813], [8.166, 7.643, 10.003], [3.081, 2.909, 8.134], [8.151, 3.956, 2.157], [7.076, 6.798, 6.202], [0.135, 3.296, 6.683], [9.368, 10.62, 7.308], [0.21, 10.981, 2.571], [7.385, 3.737, 5.256], [1.092, 8.047, 5.682], [6.447, 1.971, 9.124], [10.214, 9.368, 0.698], [5.947, 6.968, 10.313], [4.307, 2.154, 10.035], [0.78, 1.739, 4.455], [4.654, 6.532, 5.16], [0.124, 3.882, 9.671], [1.395, 5.841, 0.021], [10.232, 2.43, 2.569], [5.773, 8.875, 5.251], [8.208, 10.804, 5.224], [11.021, 1.375, 8.524], [3.259, 0.913, 6.947], [2.738, 6.759, 2.174], [10.491, 10.092, 5.334], [3.659, 9.133, 9.233], [2.579, 4.12, 1.537], [3.379, 10.676, 10.954], [2.277, 7.454, 7.659]], "Si": [[1.083, 3.042, 5.346], [10.796, 4.819, 6.153], [3.411, 8.232, 1.96], [8.701, 6.807, 6.282], [5.034, 9.84, 4.175], [5.644, 7.496, 6.05], [7.78, 10.996, 3.65], [3.515, 8.498, 7.761], [7.102, 2.515, 7.779], [8.662, 2.424, 2.22], [10.274, 9.716, 2.277], [9.507, 0.817, 8.32], [2.675, 5.617, 0.994], [8.72, 5.366, 1.584], [9.528, 7.632, 9.153], [0.427, 2.299, 9.791], [10.827, 8.578, 4.888], [11.027, 5.258, 10.513], [0.483, 1.508, 2.865]]}}, "notes_on_the_results": {"known_limit": "Over the 6 cells of amorphous Si₅₂B₄₈ oxynitride with 6% N, 7 of the 107 B atoms have only two neighbours. The learned potential's fast quench often leaves such atoms, so boron's coordination here, and the properties that depend on it, needn't be a real glass's."}, "run_times": ["melt and quench on the learned potential PET-MAD-S 1.6 (with VASP's single points, to correct its pressure), 6 runs (98 to 103 atoms): 4,568 to 5,568 s each on 4 vCPUs (AMD EPYC).", "r²SCAN+rVV10 relaxation in VASP, 6 runs (98 to 103 atoms): 190 to 791 s each on 16 vCPUs (AMD EPYC, Intel Xeon).", "r²SCAN response to a field in VASP, 4 runs (100 to 103 atoms): 730 to 1,499 s each on 16 vCPUs (AMD EPYC, Intel Xeon).", "r²SCAN+rVV10 force constants in VASP, 4 runs (100 to 103 atoms): 263 to 546 s each on 16 vCPUs (AMD EPYC, Intel Xeon).", "r²SCAN+rVV10 elastic constants in VASP, 6 runs (98 to 103 atoms): 450 to 1,383 s each on 16 vCPUs (AMD EPYC, Intel Xeon).", "HSE06 levels in VASP, 4 runs (100 to 103 atoms): 90 to 165 s each on 16 vCPUs (Intel Xeon).", "r²SCAN optical spectrum in VASP, 4 runs (100 to 103 atoms): 399 to 510 s each on 16 vCPUs (AMD EPYC, Intel Xeon).", "r²SCAN response to a field in VASP (again, by damped steps, as the Born charges had missed their sum rule), 3 runs (100 to 103 atoms): 1,089 to 1,870 s each on 16 vCPUs (AMD EPYC, Intel Xeon)."]}